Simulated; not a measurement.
{"material": "amorphous Ta₀.₆Pr₀.₄O₂.₁ on 4H-SiC", "family": "amorphous insulators on GaN and silicon carbide", "design": {"channel": "4H-SiC", "host": "Ta", "guest": "Pr", "share": 0.4, "nitrogen": 0}, "what": "one periodic stack of amorphous Ta₀.₆Pr₀.₄O₂.₁ and 4H-SiC(0001), with two interfaces", "formula": "Pr12Ta18C120H24O75Si120", "method": "Quenched from the melt with the learned potential PET-MAD, and partly relaxed in r²SCAN (our DFT code) with the channel's inner planes held. The barriers use this stack's line-up, HSE06 edges for the channel, and dielectric-dependent PBE0 edges for the vibrating glass. The channel is two mirrored halves, whose backs are capped with hydrogen and face each other across a gap.", "check_against_measurements": {"summary": "Barriers for holes were compared with 18 photoemission values from three groups, mostly of simple oxides on GaN. A change of insulator within one group's values was 0.63 eV off, against 1.03 eV for predicting no change, but among the metal oxides alone it was hardly better than predicting no change. Barriers for electrons failed the same check (1.6 eV off, no better than no change), and oxynitrides, the interface's own dipole and the other properties are unchecked.", "properties": {"barrier for holes": {"bar": "missed, with an error in a change of 0.63 eV, where 0.5 was allowed and predicting no change gives 1.03", "least_change_taken_as_resolved": "0.65 eV"}}, "failed": {"barrier for electrons": "an error in a change of 1.63 eV, against a bar of 0.50 and 1.60 for predicting no change"}}, "caveats": ["The learned potential treated Pr as La. DFT has Pr with its 4f shell in the core, so the edges leave out any 4f levels.", "The hybrid's gaps of these glasses can miss those of real films by about 2 eV either way. Silica's is 9.9 eV against a measured 8.9 (Afanas'ev and Stesmans, 2000), and MgO's barriers on GaN are 2.3 eV for holes and 0.1 for electrons, against a measured 1.2 and 2.8 (Supardan and colleagues, 2019)."], "caution": "Some of these results are doubtful; see the notes after them.", "quench_ps": 13.8, "barriers_ev": {"electrons": 0.09, "holes": 2.639}, "r2scan_gap_at_one_k_point_ev": 2.421, "largest_force_left_ev_angstrom": 0.048, "structure_from_learned_potential": {"lattice_angstrom": [[9.228, 5.328, 0.0], [-9.228, 5.328, 0.0], [0.0, 0.0, 45.33]], "sites_fractional": [["Si", 0.001, 0.5029, 0.6064], ["Si", 0.162, 0.8324, 0.6042], ["Si", 0.0014, 0.9991, 0.6039], ["Si", 0.169, 0.3332, 0.6054], ["Si", 0.3374, 0.666, 0.607], ["Si", 0.3327, 0.1655, 0.6032], ["Si", 0.5009, 0.5009, 0.6049], ["Si", 0.668, 0.8331, 0.605], ["Si", 0.5007, 0.999, 0.6046], ["Si", 0.6689, 0.3331, 0.6044], ["Si", 0.8342, 0.6672, 0.6032], ["Si", 0.8319, 0.1694, 0.6052], ["C", 0.1694, 0.6669, 0.5924], ["C", 0.3321, 0.9982, 0.5909], ["C", 0.1673, 0.1676, 0.5903], ["C", 0.3342, 0.4999, 0.5912], ["C", 0.5008, 0.8317, 0.5914], ["C", 0.5015, 0.3342, 0.5913], ["C", 0.6664, 0.6664, 0.5909], ["C", 0.8331, 0.0017, 0.5917], ["C", 0.6663, 0.1663, 0.5904], ["C", 0.8351, 0.5, 0.5906], ["C", 0.9989, 0.8329, 0.5893], ["C", 0.0017, 0.3355, 0.5923], ["Si", 0.1673, 0.6664, 0.5498], ["Si", 0.3328, 0.9995, 0.5491], ["Si", 0.1667, 0.1671, 0.5488], ["Si", 0.3333, 0.5002, 0.5494], ["Si", 0.4999, 0.8326, 0.5494], ["Si", 0.5004, 0.3338, 0.5491], ["Si", 0.6662, 0.6666, 0.549], ["Si", 0.8328, 0.0003, 0.5494], ["Si", 0.6667, 0.1665, 0.549], ["Si", 0.834, 0.4999, 0.549], ["Si", 0.9999, 0.8332, 0.5484], ["Si", 0.0004, 0.334, 0.5497], ["C", 0.1667, 0.5, 0.5352], ["C", 0.3333, 0.8333, 0.5352], ["C", 0.1667, 1.0, 0.5352], ["C", 0.3333, 0.3333, 0.5352], ["C", 0.5, 0.6667, 0.5352], ["C", 0.5, 0.1667, 0.5352], ["C", 0.6667, 0.5, 0.5352], ["C", 0.8333, 0.8333, 0.5352], ["C", 0.6667, 1.0, 0.5352], ["C", 0.8333, 0.3333, 0.5352], ["C", 0.0, 0.6667, 0.5352], ["C", 0.0, 0.1667, 0.5352], ["Si", 0.1667, 0.5, 0.4935], ["Si", 0.3333, 0.8333, 0.4935], ["Si", 0.1667, 1.0, 0.4935], ["Si", 0.3333, 0.3333, 0.4935], ["Si", 0.5, 0.6667, 0.4935], ["Si", 0.5, 0.1667, 0.4935], ["Si", 0.6667, 0.5, 0.4935], ["Si", 0.8333, 0.8333, 0.4935], ["Si", 0.6667, 1.0, 0.4935], ["Si", 0.8333, 0.3333, 0.4935], ["Si", 0.0, 0.6667, 0.4935], ["Si", 0.0, 0.1667, 0.4935], ["C", 0.1667, 0.6667, 0.4795], ["C", 0.3333, 0.0, 0.4795], ["C", 0.1667, 0.1667, 0.4795], ["C", 0.3333, 0.5, 0.4795], ["C", 0.5, 0.8333, 0.4795], ["C", 0.5, 0.3333, 0.4795], ["C", 0.6667, 0.6667, 0.4795], ["C", 0.8333, 0.0, 0.4795], ["C", 0.6667, 0.1667, 0.4795], ["C", 0.8333, 0.5, 0.4795], ["C", 0.0, 0.8333, 0.4795], ["C", 0.0, 0.3333, 0.4795], ["Si", 0.1667, 0.6667, 0.4379], ["Si", 0.3333, 0.0, 0.4379], ["Si", 0.1667, 0.1667, 0.4379], ["Si", 0.3333, 0.5, 0.4379], ["Si", 0.5, 0.8333, 0.4379], ["Si", 0.5, 0.3333, 0.4379], ["Si", 0.6667, 0.6667, 0.4379], ["Si", 0.8333, 0.0, 0.4379], ["Si", 0.6667, 0.1667, 0.4379], ["Si", 0.8333, 0.5, 0.4379], ["Si", 0.0, 0.8333, 0.4379], ["Si", 0.0, 0.3333, 0.4379], ["C", 1.0, 0.5, 0.4241], ["C", 0.1667, 0.8333, 0.4241], ["C", 0.0, 0.0, 0.4241], ["C", 0.1667, 0.3333, 0.4241], ["C", 0.3333, 0.6667, 0.4241], ["C", 0.3333, 0.1667, 0.4241], ["C", 0.5, 0.5, 0.4241], ["C", 0.6667, 0.8333, 0.4241], ["C", 0.5, 1.0, 0.4241], ["C", 0.6667, 0.3333, 0.4241], ["C", 0.8333, 0.6667, 0.4241], ["C", 0.8333, 0.1667, 0.4241], ["Si", 1.0, 0.5, 0.3824], ["Si", 0.1667, 0.8333, 0.3824], ["Si", 0.0, 0.0, 0.3824], ["Si", 0.1667, 0.3333, 0.3824], ["Si", 0.3333, 0.6667, 0.3824], ["Si", 0.3333, 0.1667, 0.3824], ["Si", 0.5, 0.5, 0.3824], ["Si", 0.6667, 0.8333, 0.3824], ["Si", 0.5, 1.0, 0.3824], ["Si", 0.6667, 0.3333, 0.3824], ["Si", 0.8333, 0.6667, 0.3824], ["Si", 0.8333, 0.1667, 0.3824], ["C", 0.1667, 0.6667, 0.3685], ["C", 0.3333, 0.0, 0.3685], ["C", 0.1667, 0.1667, 0.3685], ["C", 0.3333, 0.5, 0.3685], ["C", 0.5, 0.8333, 0.3685], ["C", 0.5, 0.3333, 0.3685], ["C", 0.6667, 0.6667, 0.3685], ["C", 0.8333, 0.0, 0.3685], ["C", 0.6667, 0.1667, 0.3685], ["C", 0.8333, 0.5, 0.3685], ["C", 0.0, 0.8333, 0.3685], ["C", 0.0, 0.3333, 0.3685], ["H", 0.1667, 0.6667, 0.3448], ["H", 0.3333, 0.0, 0.3448], ["H", 0.1667, 0.1667, 0.3448], ["H", 0.3333, 0.5, 0.3448], ["H", 0.5, 0.8333, 0.3448], ["H", 0.5, 0.3333, 0.3448], ["H", 0.6667, 0.6667, 0.3448], ["H", 0.8333, 0.0, 0.3448], ["H", 0.6667, 0.1667, 0.3448], ["H", 0.8333, 0.5, 0.3448], ["H", 0.0, 0.8333, 0.3448], ["H", 0.0, 0.3333, 0.3448], ["Si", 0.9988, 0.5026, 0.0], ["Si", 0.1684, 0.8333, 0.0013], ["Si", 0.0042, 0.0053, 0.9993], ["Si", 0.1699, 0.3336, 0.0007], ["Si", 0.3315, 0.6634, 0.0006], ["Si", 0.3342, 0.1646, 0.9998], ["Si", 0.5021, 0.5046, 0.9997], ["Si", 0.6688, 0.8346, 0.0007], ["Si", 0.5013, 0.0005, 0.0005], ["Si", 0.6716, 0.3369, 0.9978], ["Si", 0.8315, 0.6671, 0.0005], ["Si", 0.8356, 0.1682, 0.9991], ["C", 0.1669, 0.6665, 0.0142], ["C", 0.3354, 0.0007, 0.0145], ["C", 0.1698, 0.1677, 0.0142], ["C", 0.3345, 0.4996, 0.0146], ["C", 0.4999, 0.833, 0.0134], ["C", 0.5017, 0.3345, 0.0119], ["C", 0.6672, 0.668, 0.0147], ["C", 0.8362, 0.0021, 0.0135], ["C", 0.6681, 0.1683, 0.013], ["C", 0.8331, 0.5016, 0.0143], ["C", 0.0005, 0.8353, 0.0129], ["C", 0.0024, 0.3355, 0.013], ["Si", 0.1665, 0.6663, 0.0557], ["Si", 0.334, 0.0005, 0.0558], ["Si", 0.1673, 0.1669, 0.0557], ["Si", 0.3336, 0.4997, 0.0558], ["Si", 0.4999, 0.8333, 0.0554], ["Si", 0.5005, 0.3336, 0.0547], ["Si", 0.6666, 0.6666, 0.0558], ["Si", 0.8341, 0.0005, 0.0553], ["Si", 0.667, 0.1673, 0.055], ["Si", 0.8329, 0.5, 0.0555], ["Si", 0.9998, 0.8338, 0.0552], ["Si", 0.0003, 0.3337, 0.0551], ["C", 0.1667, 0.5, 0.0693], ["C", 0.3333, 0.8333, 0.0693], ["C", 0.1667, 1.0, 0.0693], ["C", 0.3333, 0.3333, 0.0693], ["C", 0.5, 0.6667, 0.0693], ["C", 0.5, 0.1667, 0.0693], ["C", 0.6667, 0.5, 0.0693], ["C", 0.8333, 0.8333, 0.0693], ["C", 0.6667, 1.0, 0.0693], ["C", 0.8333, 0.3333, 0.0693], ["C", 0.0, 0.6667, 0.0693], ["C", 0.0, 0.1667, 0.0693], ["Si", 0.1667, 0.5, 0.1111], ["Si", 0.3333, 0.8333, 0.1111], ["Si", 0.1667, 1.0, 0.1111], ["Si", 0.3333, 0.3333, 0.1111], ["Si", 0.5, 0.6667, 0.1111], ["Si", 0.5, 0.1667, 0.1111], ["Si", 0.6667, 0.5, 0.1111], ["Si", 0.8333, 0.8333, 0.1111], ["Si", 0.6667, 1.0, 0.1111], ["Si", 0.8333, 0.3333, 0.1111], ["Si", 0.0, 0.6667, 0.1111], ["Si", 0.0, 0.1667, 0.1111], ["C", 0.1667, 0.6667, 0.125], ["C", 0.3333, 0.0, 0.125], ["C", 0.1667, 0.1667, 0.125], ["C", 0.3333, 0.5, 0.125], ["C", 0.5, 0.8333, 0.125], ["C", 0.5, 0.3333, 0.125], ["C", 0.6667, 0.6667, 0.125], ["C", 0.8333, 0.0, 0.125], ["C", 0.6667, 0.1667, 0.125], ["C", 0.8333, 0.5, 0.125], ["C", 0.0, 0.8333, 0.125], ["C", 0.0, 0.3333, 0.125], ["Si", 0.1667, 0.6667, 0.1666], ["Si", 0.3333, 0.0, 0.1666], ["Si", 0.1667, 0.1667, 0.1666], ["Si", 0.3333, 0.5, 0.1666], ["Si", 0.5, 0.8333, 0.1666], ["Si", 0.5, 0.3333, 0.1666], ["Si", 0.6667, 0.6667, 0.1666], ["Si", 0.8333, 0.0, 0.1666], ["Si", 0.6667, 0.1667, 0.1666], ["Si", 0.8333, 0.5, 0.1666], ["Si", 0.0, 0.8333, 0.1666], ["Si", 0.0, 0.3333, 0.1666], ["C", 1.0, 0.5, 0.1804], ["C", 0.1667, 0.8333, 0.1804], ["C", 0.0, 0.0, 0.1804], ["C", 0.1667, 0.3333, 0.1804], ["C", 0.3333, 0.6667, 0.1804], ["C", 0.3333, 0.1667, 0.1804], ["C", 0.5, 0.5, 0.1804], ["C", 0.6667, 0.8333, 0.1804], ["C", 0.5, 1.0, 0.1804], ["C", 0.6667, 0.3333, 0.1804], ["C", 0.8333, 0.6667, 0.1804], ["C", 0.8333, 0.1667, 0.1804], ["Si", 1.0, 0.5, 0.2222], ["Si", 0.1667, 0.8333, 0.2222], ["Si", 0.0, 0.0, 0.2222], ["Si", 0.1667, 0.3333, 0.2222], ["Si", 0.3333, 0.6667, 0.2222], ["Si", 0.3333, 0.1667, 0.2222], ["Si", 0.5, 0.5, 0.2222], ["Si", 0.6667, 0.8333, 0.2222], ["Si", 0.5, 1.0, 0.2222], ["Si", 0.6667, 0.3333, 0.2222], ["Si", 0.8333, 0.6667, 0.2222], ["Si", 0.8333, 0.1667, 0.2222], ["C", 0.1667, 0.6667, 0.2361], ["C", 0.3333, 0.0, 0.2361], ["C", 0.1667, 0.1667, 0.2361], ["C", 0.3333, 0.5, 0.2361], ["C", 0.5, 0.8333, 0.2361], ["C", 0.5, 0.3333, 0.2361], ["C", 0.6667, 0.6667, 0.2361], ["C", 0.8333, 0.0, 0.2361], ["C", 0.6667, 0.1667, 0.2361], ["C", 0.8333, 0.5, 0.2361], ["C", 0.0, 0.8333, 0.2361], ["C", 0.0, 0.3333, 0.2361], ["H", 0.1667, 0.6667, 0.2597], ["H", 0.3333, 0.0, 0.2597], ["H", 0.1667, 0.1667, 0.2597], ["H", 0.3333, 0.5, 0.2597], ["H", 0.5, 0.8333, 0.2597], ["H", 0.5, 0.3333, 0.2597], ["H", 0.6667, 0.6667, 0.2597], ["H", 0.8333, 0.0, 0.2597], ["H", 0.6667, 0.1667, 0.2597], ["H", 0.8333, 0.5, 0.2597], ["H", 0.0, 0.8333, 0.2597], ["H", 0.0, 0.3333, 0.2597], ["O", 0.4727, 0.2944, 0.6901], ["Ta", 0.9199, 0.9673, 0.8123], ["Ta", 0.4789, 0.3738, 0.8528], ["O", 0.6918, 0.3511, 0.9621], ["Ta", 0.2568, 0.0028, 0.7566], ["O", 0.6648, 0.8193, 0.6418], ["O", 0.8745, 0.7738, 0.8251], ["O", 0.3767, 0.9901, 0.7285], ["O", 0.2598, 0.6581, 0.8117], ["Ta", 0.3453, 0.9852, 0.8746], ["O", 0.9444, 0.8132, 0.6949], ["O", 0.4632, 0.9321, 0.8549], ["O", 0.4952, 0.5024, 0.6418], ["O", 0.7127, 0.9052, 0.8206], ["O", 0.0503, 0.1783, 0.9056], ["Ta", 0.8537, 0.5196, 0.9355], ["O", 0.7166, 0.5681, 0.9142], ["Ta", 0.3337, 0.3113, 0.6675], ["O", 0.8249, 0.3718, 0.9059], ["O", 0.7741, 0.2671, 0.8255], ["O", 0.1812, 0.3304, 0.6419], ["Pr", 0.5251, 0.447, 0.7281], ["O", 0.8128, 0.9516, 0.7202], ["Pr", 0.5775, 0.0097, 0.8101], ["O", 0.0566, 0.8672, 0.7476], ["O", 0.6813, 0.3306, 0.6403], ["O", 0.6717, 0.8302, 0.9649], ["O", 0.51, 0.5689, 0.8527], ["O", 0.1523, 0.7358, 0.6893], ["Pr", 0.0724, 0.7306, 0.8105], ["O", 0.4923, 0.6505, 0.9146], ["Ta", 0.3091, 0.6198, 0.7731], ["O", 0.8422, 0.6699, 0.6391], ["O", 0.8374, 0.1789, 0.8743], ["O", 0.8399, 0.8857, 0.7734], ["O", 0.9859, 0.5134, 0.9644], ["Pr", 0.3012, 0.5976, 0.8637], ["O", 0.8305, 0.1832, 0.6417], ["O", 0.7735, 0.1738, 0.7701], ["O", 0.2294, 0.6355, 0.7396], ["O", 0.4912, 0.9961, 0.9636], ["Ta", 0.3289, 0.9666, 0.9382], ["Pr", 0.3496, 0.9816, 0.674], ["O", 0.3215, 0.1418, 0.9632], ["Ta", 0.1716, 0.1613, 0.9344], ["O", 0.0283, 0.0327, 0.9634], ["Pr", 0.1751, 0.5357, 0.6873], ["Ta", 0.3251, 0.507, 0.9362], ["O", 0.244, 0.329, 0.8528], ["O", 0.4101, 0.5119, 0.7702], ["O", 0.4878, 0.8044, 0.693], ["O", 0.1232, 0.4031, 0.7798], ["Ta", 0.6726, 0.6997, 0.9344], ["O", 0.3516, 0.6592, 0.6435], ["Ta", 0.0293, 0.2141, 0.8647], ["Pr", 0.2389, 0.2771, 0.7965], ["O", 0.187, 0.3311, 0.964], ["Ta", 0.798, 0.3135, 0.6712], ["O", 0.5041, 0.5271, 0.9638], ["Pr", 0.6339, 0.6655, 0.8007], ["Pr", 0.6116, 0.9825, 0.7298], ["O", 0.1091, 0.0216, 0.7968], ["Ta", 0.5355, 0.6862, 0.6709], ["O", 0.979, 0.182, 0.8161], ["O", 0.1989, 0.0186, 0.9134], ["O", 0.6572, 0.6756, 0.7], ["O", 0.9967, 0.5111, 0.6432], ["O", 0.9972, 0.6732, 0.9159], ["O", 0.0435, 0.4053, 0.8533], ["O", 0.7919, 0.8536, 0.9111], ["O", 0.4932, 0.377, 0.8128], ["O", 0.6619, 0.166, 0.695], ["Ta", 0.8567, 0.8087, 0.7335], ["O", 0.0054, 0.997, 0.6391], ["O", 0.3319, 0.1683, 0.6399], ["O", 0.9328, 0.4976, 0.7891], ["O", 0.6549, 0.3868, 0.8624], ["O", 0.9609, 0.3154, 0.6905], ["O", 0.2992, 0.8355, 0.908], ["O", 0.3734, 0.1624, 0.8586], ["O", 0.331, 0.3368, 0.9198], ["Ta", 0.919, 0.3202, 0.793], ["O", 0.3195, 0.9447, 0.7891], ["O", 0.3185, 0.6388, 0.9649], ["O", 0.7344, 0.6297, 0.7529], ["O", 0.3316, 0.203, 0.7563], ["O", 0.3797, 0.4936, 0.6915], ["O", 0.4825, 0.1, 0.9096], ["O", 0.2018, 0.5026, 0.9077], ["O", 0.9388, 0.5766, 0.8533], ["O", 0.1852, 0.8407, 0.9655], ["O", 0.8156, 0.6609, 0.9641], ["Pr", 0.9318, 0.7831, 0.8811], ["O", 0.989, 0.0218, 0.8549], ["O", 0.186, 0.1943, 0.6928], ["Ta", 0.844, 0.3822, 0.8623], ["Ta", 0.9758, 0.6895, 0.6695], ["O", 0.8527, 0.5045, 0.6888], ["O", 0.143, 0.828, 0.6403], ["O", 0.1666, 0.8601, 0.8566], ["Pr", 0.714, 0.113, 0.9229], ["Pr", 0.9476, 0.0882, 0.6759], ["O", 0.4989, 0.7991, 0.7739], ["O", 0.4991, 0.9966, 0.6401], ["O", 0.8361, 0.1668, 0.9636]]}, "structure_after_r2scan": {"lattice_angstrom": [[9.228, 5.328, 0.0], [-9.228, 5.328, 0.0], [0.0, 0.0, 45.33]], "sites_fractional": [["Si", 0.0004, 0.5023, 0.6061], ["Si", 0.1606, 0.8321, 0.6041], ["Si", 0.9996, 0.9982, 0.604], ["Si", 0.1674, 0.3319, 0.6052], ["Si", 0.3355, 0.6647, 0.6066], ["Si", 0.3316, 0.1648, 0.6031], ["Si", 0.4993, 0.4998, 0.605], ["Si", 0.6664, 0.832, 0.6049], ["Si", 0.4987, 0.998, 0.605], ["Si", 0.6684, 0.3323, 0.6044], ["Si", 0.8332, 0.6664, 0.6029], ["Si", 0.8307, 0.168, 0.6051], ["C", 0.1684, 0.6668, 0.5923], ["C", 0.331, 0.9978, 0.5909], ["C", 0.1661, 0.1664, 0.5903], ["C", 0.3329, 0.499, 0.5911], ["C", 0.4997, 0.8312, 0.5915], ["C", 0.5009, 0.3336, 0.5915], ["C", 0.6653, 0.6656, 0.5909], ["C", 0.8316, 0.0006, 0.5917], ["C", 0.665, 0.1652, 0.5905], ["C", 0.8341, 0.4993, 0.5905], ["C", 0.9976, 0.8324, 0.5892], ["C", 0.0005, 0.3344, 0.5922], ["Si", 0.1672, 0.6664, 0.5498], ["Si", 0.3326, 0.9993, 0.5491], ["Si", 0.1665, 0.1667, 0.5489], ["Si", 0.3331, 0.4999, 0.5494], ["Si", 0.4998, 0.8326, 0.5495], ["Si", 0.5004, 0.3337, 0.5492], ["Si", 0.666, 0.6664, 0.5491], ["Si", 0.8325, 0.0, 0.5494], ["Si", 0.6664, 0.1662, 0.5491], ["Si", 0.8339, 0.4997, 0.549], ["Si", 0.9997, 0.8333, 0.5485], ["Si", 0.0002, 0.3338, 0.5497], ["C", 0.1667, 0.5, 0.5352], ["C", 0.3333, 0.8333, 0.5352], ["C", 0.1667, 1.0, 0.5352], ["C", 0.3333, 0.3333, 0.5352], ["C", 0.5, 0.6667, 0.5352], ["C", 0.5, 0.1667, 0.5352], ["C", 0.6667, 0.5, 0.5352], ["C", 0.8333, 0.8333, 0.5352], ["C", 0.6667, 1.0, 0.5352], ["C", 0.8333, 0.3333, 0.5352], ["C", 0.0, 0.6667, 0.5352], ["C", 0.0, 0.1667, 0.5352], ["Si", 0.1667, 0.5, 0.4935], ["Si", 0.3333, 0.8333, 0.4935], ["Si", 0.1667, 1.0, 0.4935], ["Si", 0.3333, 0.3333, 0.4935], ["Si", 0.5, 0.6667, 0.4935], ["Si", 0.5, 0.1667, 0.4935], ["Si", 0.6667, 0.5, 0.4935], ["Si", 0.8333, 0.8333, 0.4935], ["Si", 0.6667, 1.0, 0.4935], ["Si", 0.8333, 0.3333, 0.4935], ["Si", 0.0, 0.6667, 0.4935], ["Si", 0.0, 0.1667, 0.4935], ["C", 0.1667, 0.6667, 0.4795], ["C", 0.3333, 0.0, 0.4795], ["C", 0.1667, 0.1667, 0.4795], ["C", 0.3333, 0.5, 0.4795], ["C", 0.5, 0.8333, 0.4795], ["C", 0.5, 0.3333, 0.4795], ["C", 0.6667, 0.6667, 0.4795], ["C", 0.8333, 0.0, 0.4795], ["C", 0.6667, 0.1667, 0.4795], ["C", 0.8333, 0.5, 0.4795], ["C", 0.0, 0.8333, 0.4795], ["C", 0.0, 0.3333, 0.4795], ["Si", 0.1667, 0.6667, 0.4379], ["Si", 0.3333, 0.0, 0.4379], ["Si", 0.1667, 0.1667, 0.4379], ["Si", 0.3333, 0.5, 0.4379], ["Si", 0.5, 0.8333, 0.4379], ["Si", 0.5, 0.3333, 0.4379], ["Si", 0.6667, 0.6667, 0.4379], ["Si", 0.8333, 0.0, 0.4379], ["Si", 0.6667, 0.1667, 0.4379], ["Si", 0.8333, 0.5, 0.4379], ["Si", 0.0, 0.8333, 0.4379], ["Si", 0.0, 0.3333, 0.4379], ["C", 1.0, 0.5, 0.4241], ["C", 0.1667, 0.8333, 0.4241], ["C", 0.0, 0.0, 0.4241], ["C", 0.1667, 0.3333, 0.4241], ["C", 0.3333, 0.6667, 0.4241], ["C", 0.3333, 0.1667, 0.4241], ["C", 0.5, 0.5, 0.4241], ["C", 0.6667, 0.8333, 0.4241], ["C", 0.5, 1.0, 0.4241], ["C", 0.6667, 0.3333, 0.4241], ["C", 0.8333, 0.6667, 0.4241], ["C", 0.8333, 0.1667, 0.4241], ["Si", 1.0, 0.5, 0.3824], ["Si", 0.1667, 0.8333, 0.3824], ["Si", 0.0, 0.0, 0.3824], ["Si", 0.1667, 0.3333, 0.3824], ["Si", 0.3333, 0.6667, 0.3824], ["Si", 0.3333, 0.1667, 0.3824], ["Si", 0.5, 0.5, 0.3824], ["Si", 0.6667, 0.8333, 0.3824], ["Si", 0.5, 1.0, 0.3824], ["Si", 0.6667, 0.3333, 0.3824], ["Si", 0.8333, 0.6667, 0.3824], ["Si", 0.8333, 0.1667, 0.3824], ["C", 0.1667, 0.6667, 0.3685], ["C", 0.3333, 0.0, 0.3685], ["C", 0.1667, 0.1667, 0.3685], ["C", 0.3333, 0.5, 0.3685], ["C", 0.5, 0.8333, 0.3685], ["C", 0.5, 0.3333, 0.3685], ["C", 0.6667, 0.6667, 0.3685], ["C", 0.8333, 0.0, 0.3685], ["C", 0.6667, 0.1667, 0.3685], ["C", 0.8333, 0.5, 0.3685], ["C", 0.0, 0.8333, 0.3685], ["C", 0.0, 0.3333, 0.3685], ["H", 0.1667, 0.6667, 0.3448], ["H", 0.3333, 0.0, 0.3448], ["H", 0.1667, 0.1667, 0.3448], ["H", 0.3333, 0.5, 0.3448], ["H", 0.5, 0.8333, 0.3448], ["H", 0.5, 0.3333, 0.3448], ["H", 0.6667, 0.6667, 0.3448], ["H", 0.8333, 0.0, 0.3448], ["H", 0.6667, 0.1667, 0.3448], ["H", 0.8333, 0.5, 0.3448], ["H", 0.0, 0.8333, 0.3448], ["H", 0.0, 0.3333, 0.3448], ["Si", 0.9982, 0.5024, 0.9999], ["Si", 0.1669, 0.8322, 0.0015], ["Si", 0.0023, 0.0046, 0.9994], ["Si", 0.1682, 0.333, 0.0006], ["Si", 0.3301, 0.6624, 0.0003], ["Si", 0.3323, 0.1638, 0.9995], ["Si", 0.5007, 0.5038, 0.9992], ["Si", 0.668, 0.8341, 0.0007], ["Si", 0.4996, 0.9998, 0.0001], ["Si", 0.671, 0.3347, 0.9971], ["Si", 0.8302, 0.667, 0.0008], ["Si", 0.8345, 0.166, 0.9991], ["C", 0.166, 0.6658, 0.0142], ["C", 0.3341, 0.0002, 0.0143], ["C", 0.1687, 0.1674, 0.0141], ["C", 0.3335, 0.4989, 0.0143], ["C", 0.4986, 0.8325, 0.013], ["C", 0.5013, 0.3338, 0.0111], ["C", 0.6658, 0.667, 0.0146], ["C", 0.8349, 0.0007, 0.0138], ["C", 0.6668, 0.167, 0.0128], ["C", 0.8317, 0.5006, 0.0139], ["C", 0.9995, 0.8347, 0.0129], ["C", 0.0012, 0.3352, 0.0128], ["Si", 0.1664, 0.6661, 0.0557], ["Si", 0.3338, 0.0004, 0.0557], ["Si", 0.1671, 0.1668, 0.0556], ["Si", 0.3334, 0.4996, 0.0557], ["Si", 0.4996, 0.8332, 0.0553], ["Si", 0.5005, 0.3334, 0.0544], ["Si", 0.6663, 0.6663, 0.0558], ["Si", 0.8339, 0.0001, 0.0553], ["Si", 0.6666, 0.167, 0.0549], ["Si", 0.8325, 0.4996, 0.0553], ["Si", 0.9996, 0.8336, 0.0553], ["Si", 0.0002, 0.3338, 0.0551], ["C", 0.1667, 0.5, 0.0693], ["C", 0.3333, 0.8333, 0.0693], ["C", 0.1667, 1.0, 0.0693], ["C", 0.3333, 0.3333, 0.0693], ["C", 0.5, 0.6667, 0.0693], ["C", 0.5, 0.1667, 0.0693], ["C", 0.6667, 0.5, 0.0693], ["C", 0.8333, 0.8333, 0.0693], ["C", 0.6667, 1.0, 0.0693], ["C", 0.8333, 0.3333, 0.0693], ["C", 0.0, 0.6667, 0.0693], ["C", 0.0, 0.1667, 0.0693], ["Si", 0.1667, 0.5, 0.1111], ["Si", 0.3333, 0.8333, 0.1111], ["Si", 0.1667, 1.0, 0.1111], ["Si", 0.3333, 0.3333, 0.1111], ["Si", 0.5, 0.6667, 0.1111], ["Si", 0.5, 0.1667, 0.1111], ["Si", 0.6667, 0.5, 0.1111], ["Si", 0.8333, 0.8333, 0.1111], ["Si", 0.6667, 1.0, 0.1111], ["Si", 0.8333, 0.3333, 0.1111], ["Si", 0.0, 0.6667, 0.1111], ["Si", 0.0, 0.1667, 0.1111], ["C", 0.1667, 0.6667, 0.125], ["C", 0.3333, 0.0, 0.125], ["C", 0.1667, 0.1667, 0.125], ["C", 0.3333, 0.5, 0.125], ["C", 0.5, 0.8333, 0.125], ["C", 0.5, 0.3333, 0.125], ["C", 0.6667, 0.6667, 0.125], ["C", 0.8333, 0.0, 0.125], ["C", 0.6667, 0.1667, 0.125], ["C", 0.8333, 0.5, 0.125], ["C", 0.0, 0.8333, 0.125], ["C", 0.0, 0.3333, 0.125], ["Si", 0.1667, 0.6667, 0.1666], ["Si", 0.3333, 0.0, 0.1666], ["Si", 0.1667, 0.1667, 0.1666], ["Si", 0.3333, 0.5, 0.1666], ["Si", 0.5, 0.8333, 0.1666], ["Si", 0.5, 0.3333, 0.1666], ["Si", 0.6667, 0.6667, 0.1666], ["Si", 0.8333, 0.0, 0.1666], ["Si", 0.6667, 0.1667, 0.1666], ["Si", 0.8333, 0.5, 0.1666], ["Si", 0.0, 0.8333, 0.1666], ["Si", 0.0, 0.3333, 0.1666], ["C", 1.0, 0.5, 0.1804], ["C", 0.1667, 0.8333, 0.1804], ["C", 0.0, 0.0, 0.1804], ["C", 0.1667, 0.3333, 0.1804], ["C", 0.3333, 0.6667, 0.1804], ["C", 0.3333, 0.1667, 0.1804], ["C", 0.5, 0.5, 0.1804], ["C", 0.6667, 0.8333, 0.1804], ["C", 0.5, 1.0, 0.1804], ["C", 0.6667, 0.3333, 0.1804], ["C", 0.8333, 0.6667, 0.1804], ["C", 0.8333, 0.1667, 0.1804], ["Si", 1.0, 0.5, 0.2222], ["Si", 0.1667, 0.8333, 0.2222], ["Si", 0.0, 0.0, 0.2222], ["Si", 0.1667, 0.3333, 0.2222], ["Si", 0.3333, 0.6667, 0.2222], ["Si", 0.3333, 0.1667, 0.2222], ["Si", 0.5, 0.5, 0.2222], ["Si", 0.6667, 0.8333, 0.2222], ["Si", 0.5, 1.0, 0.2222], ["Si", 0.6667, 0.3333, 0.2222], ["Si", 0.8333, 0.6667, 0.2222], ["Si", 0.8333, 0.1667, 0.2222], ["C", 0.1667, 0.6667, 0.2361], ["C", 0.3333, 0.0, 0.2361], ["C", 0.1667, 0.1667, 0.2361], ["C", 0.3333, 0.5, 0.2361], ["C", 0.5, 0.8333, 0.2361], ["C", 0.5, 0.3333, 0.2361], ["C", 0.6667, 0.6667, 0.2361], ["C", 0.8333, 0.0, 0.2361], ["C", 0.6667, 0.1667, 0.2361], ["C", 0.8333, 0.5, 0.2361], ["C", 0.0, 0.8333, 0.2361], ["C", 0.0, 0.3333, 0.2361], ["H", 0.1667, 0.6667, 0.2597], ["H", 0.3333, 0.0, 0.2597], ["H", 0.1667, 0.1667, 0.2597], ["H", 0.3333, 0.5, 0.2597], ["H", 0.5, 0.8333, 0.2597], ["H", 0.5, 0.3333, 0.2597], ["H", 0.6667, 0.6667, 0.2597], ["H", 0.8333, 0.0, 0.2597], ["H", 0.6667, 0.1667, 0.2597], ["H", 0.8333, 0.5, 0.2597], ["H", 0.0, 0.8333, 0.2597], ["H", 0.0, 0.3333, 0.2597], ["O", 0.467, 0.2936, 0.6906], ["Ta", 0.9031, 0.9639, 0.8118], ["Ta", 0.4645, 0.3735, 0.8524], ["O", 0.6926, 0.3428, 0.9609], ["Ta", 0.2414, 0.0019, 0.7556], ["O", 0.6593, 0.8162, 0.642], ["O", 0.8581, 0.7696, 0.8245], ["O", 0.3657, 0.9927, 0.7279], ["O", 0.2421, 0.6565, 0.8113], ["Ta", 0.332, 0.986, 0.8743], ["O", 0.9308, 0.8083, 0.6945], ["O", 0.4465, 0.9349, 0.853], ["O", 0.4921, 0.5007, 0.642], ["O", 0.6973, 0.9039, 0.8195], ["O", 0.0482, 0.1779, 0.9047], ["Ta", 0.8628, 0.5387, 0.9358], ["O", 0.7179, 0.5732, 0.9135], ["Ta", 0.3271, 0.3071, 0.6677], ["O", 0.8264, 0.3909, 0.9053], ["O", 0.7574, 0.2611, 0.8257], ["O", 0.1791, 0.3283, 0.6418], ["Pr", 0.5041, 0.4425, 0.7294], ["O", 0.8002, 0.9486, 0.719], ["Pr", 0.5606, 0.0065, 0.8088], ["O", 0.0411, 0.8642, 0.7466], ["O", 0.6823, 0.3297, 0.6404], ["O", 0.6702, 0.8282, 0.9649], ["O", 0.4929, 0.5695, 0.8499], ["O", 0.1502, 0.7419, 0.689], ["Pr", 0.061, 0.7345, 0.8103], ["O", 0.4878, 0.6477, 0.9141], ["Ta", 0.291, 0.6135, 0.7729], ["O", 0.8397, 0.6675, 0.6388], ["O", 0.8273, 0.1859, 0.8765], ["O", 0.8229, 0.8824, 0.7725], ["O", 0.9867, 0.5165, 0.9641], ["Pr", 0.2841, 0.5897, 0.8623], ["O", 0.8292, 0.1793, 0.6417], ["O", 0.7556, 0.1728, 0.7699], ["O", 0.2175, 0.6237, 0.7381], ["O", 0.4883, 0.9996, 0.9629], ["Ta", 0.3201, 0.9623, 0.938], ["Pr", 0.3409, 0.9848, 0.6736], ["O", 0.3167, 0.1393, 0.9626], ["Ta", 0.1655, 0.1599, 0.9346], ["O", 0.0238, 0.0297, 0.9633], ["Pr", 0.1713, 0.5394, 0.6854], ["Ta", 0.3204, 0.5055, 0.9359], ["O", 0.2294, 0.3292, 0.8516], ["O", 0.3941, 0.5082, 0.771], ["O", 0.4798, 0.8006, 0.6928], ["O", 0.1087, 0.3991, 0.7802], ["Ta", 0.6681, 0.7017, 0.934], ["O", 0.3472, 0.6558, 0.6433], ["Ta", 0.0118, 0.2095, 0.8651], ["Pr", 0.2225, 0.2732, 0.7972], ["O", 0.1842, 0.33, 0.9638], ["Ta", 0.7983, 0.3118, 0.6712], ["O", 0.5015, 0.5261, 0.9632], ["Pr", 0.6182, 0.666, 0.7999], ["Pr", 0.5972, 0.9767, 0.7295], ["O", 0.0926, 0.0173, 0.7961], ["Ta", 0.5282, 0.6828, 0.6705], ["O", 0.9639, 0.1775, 0.8155], ["O", 0.1897, 0.0152, 0.9135], ["O", 0.6466, 0.6707, 0.7007], ["O", 0.9976, 0.5109, 0.643], ["O", 0.0025, 0.6866, 0.9153], ["O", 0.0273, 0.4012, 0.8514], ["O", 0.787, 0.8523, 0.9103], ["O", 0.4756, 0.37, 0.8125], ["O", 0.6633, 0.164, 0.695], ["Ta", 0.8379, 0.8018, 0.7328], ["O", 0.9998, 0.9944, 0.6392], ["O", 0.3311, 0.1677, 0.6398], ["O", 0.9206, 0.4961, 0.7893], ["O", 0.6433, 0.3882, 0.8614], ["O", 0.9641, 0.3147, 0.6895], ["O", 0.2942, 0.8365, 0.9068], ["O", 0.3591, 0.1641, 0.8586], ["O", 0.3259, 0.3351, 0.9195], ["Ta", 0.9025, 0.3174, 0.7933], ["O", 0.3037, 0.9403, 0.7878], ["O", 0.3153, 0.6384, 0.9645], ["O", 0.7155, 0.6236, 0.7533], ["O", 0.3163, 0.2033, 0.7561], ["O", 0.3679, 0.4888, 0.6914], ["O", 0.4689, 0.1011, 0.9089], ["O", 0.1948, 0.4986, 0.9076], ["O", 0.928, 0.5778, 0.8527], ["O", 0.1802, 0.8366, 0.9654], ["O", 0.8142, 0.6619, 0.9641], ["Pr", 0.9179, 0.7817, 0.8796], ["O", 0.9691, 0.0172, 0.8547], ["O", 0.1786, 0.1783, 0.6916], ["Ta", 0.831, 0.3835, 0.862], ["Ta", 0.9713, 0.69, 0.6696], ["O", 0.8552, 0.5038, 0.6886], ["O", 0.1412, 0.8294, 0.6402], ["O", 0.1522, 0.8622, 0.8561], ["Pr", 0.7032, 0.154, 0.9267], ["Pr", 0.9402, 0.0842, 0.6763], ["O", 0.4834, 0.7958, 0.7732], ["O", 0.4935, 0.9945, 0.6404], ["O", 0.8371, 0.1627, 0.9639]]}, "definitions": "The barrier for holes is the channel's valence edge less the insulator's, and that for electrons is the insulator's conduction edge less the channel's. By our own rule, the glass's valence edge passes over one filled level for every 20 anions, which in oxides usually puts it 0.2 to 0.7 eV under the highest, and with nitrogen can put it further. Its conduction edge passes over up to as many empty levels that are spread over fewer than ten atoms.", "notes_on_the_results": {"known_limit": "Against 12 measured cases on GaN and SiC, ten of this method's conduction edges were within about 0.8 eV, as often high as low. MgO's was about 3 eV too low, and that of an oxide of Al and Ti 1.5 eV too high. So a change in the barrier for electrons between insulators was no better than predicting none. Where our DFT code holds a lanthanide's 4f shell in the core, it uses pslibrary's PAW files with an added f projector. That projector was set by agreement with VASP, so a repeat in VASP isn't wholly independent. "}, "run_times": ["r²SCAN and HSE06 on the channel's crystal in our DFT code (8 atoms): 8 s on 16 vCPUs (Intel Xeon).", "melt, quench and vibrations of the glass with PET-MAD, 6 runs (93 atoms): 1,239 to 1,942 s each on 4 vCPUs (AMD EPYC).", "r²SCAN relaxation of the glass in our DFT code, 6 runs (93 atoms): 182 to 461 s each on 16 vCPUs (AMD EPYC).", "levels of the glass in our DFT code, once with HSE06 and twice with dielectric-dependent PBE0, 6 runs (93 atoms): 188 to 237 s each on 16 vCPUs (AMD EPYC).", "melt and quench of the insulator on the channel with PET-MAD, 10 runs (273 atoms): 677 to 1,231 s each on 16 vCPUs (AMD EPYC, Intel Xeon).", "r²SCAN relaxation of the stack in our DFT code, 10 runs (369 atoms): 244 to 785 s each on 16 vCPUs (AMD EPYC, Intel Xeon)."]}